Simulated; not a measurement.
{"material": "A monolayer of PbSe, of SnS's type", "series": ["A monolayer of PbSe: the biaxial strain changes", "A monolayer of PbSe: the strain along x (with y held) changes", "A monolayer of PbSe: the strain along y (with x held) changes", "Monolayers of SnS's type, with X and Se: the element X changes", "Monolayers of SnS's type, with Pb and X: the element X changes", "Monolayers of SnS's type, with X and Se above, Pb and Se below: the element X changes", "Monolayers of SnS's type, with Pb and X above, Pb and Se below: the element X changes", "Monolayers of SnS's type, with Pb and Se above, Pb and X below: the element X changes"], "method": "Plane-wave PAW DFT in VASP, with static nuclei and a dipole correction, for a free-standing layer. It's relaxed in r²SCAN+rVV10 at 500 eV and 10×10 k-points, and everything is relaxed again in each of r²SCAN, PBEsol and LDA. The polar form's lattice is relaxed. HSE06 gives single points on the r²SCAN+rVV10 structures, at 350 eV and 8×8 k-points. Levels are generalised Kohn–Sham ones, on the mesh and the lines of symmetry, or for HSE06 on its mesh and at the main method's edges and valleys. Spin–orbit coupling is left out unless it's named, and starts with spin were tried in r²SCAN+rVV10. The layer's type of structure is assumed, and it may never have been made in that form. The polar form is tested by shaking it and relaxing it again without symmetry, in one cell. A reversal is the same in every cell, on the polar form's lattice. Its path is a climbing-image elastic band without symmetry, by way of the lowest of several forms that lie midway between the polarities. Any other of those that lies under that band's top gets a band too, and the lowest top, to within 1%, is the barrier. It's tested for a lower way beside it, by its curvatures or, if it's a midway form, by a shake. HSE06's barrier is only the highest of its energies at the summits and wells of r²SCAN+rVV10's path, and not its own saddle's. Real layers switch by nuclei and moving walls, so the barrier gives no coercive field or Curie temperature. The FFT grids are set by hand, so that compared runs share them, and VASP warns wherever one is under its accurate size.", "definitions": "The layer has two puckered planes, in a rectangular cell of 4 atoms. Its polar shift is the metals' along x (armchair), against the chalcogens that they face across the layer. The polarisation is the dipole per area, from Berry phases on the straight way from no shift, and the effective charge is a metal's share of that dipole over the shift.", "known_errors": ["Against measurements, r²SCAN+rVV10's mean absolute error, as a share of their mean, is 0.4% for lattice constants (16 values; 8% in changes between like cases, with 15 of 16 the right way; mark met); 21% for polar displacements in the types of NbOI₂ and CuInP₂S₆ (8 values, mostly too low; 33% in changes between like cases, with 5 of 5 the right way; mark missed); 5% for the metals' pairing in NbOI₂'s type (3 values, mostly too high; 16% in changes between like cases, with 3 of 3 the right way; mark met); and it's right on whether one cell is polar, antipolar or centred for 17 of 17 compounds (mark met). The marks are our own, and were set beforehand. Nearly all those measurements are of bulk crystals, and some at room temperature. They don't include the lattices of SnS, SnSe, GeS or GeSe, on which the methods differ far more.", "Polarisations and barriers weren't checked against measurements. In an early sample of these monolayers, r²SCAN+rVV10's barriers differ from the RPA's by 4.6% (4 cases, mostly above, and 8% at worst). A barrier depends steeply on the lattice. Repeats with other shakes and four times the search found no lower form, and moved the relaxed barriers by up to 0.2 meV a cell in SnS, GeSe and In₂Se₃, and 2.5 meV (0.9%) in CuInP₂S₆.", "In an early sample, Quantum ESPRESSO differs from VASP by 0.1% (2 cases, mostly below, and 0.8% at worst) in the polarisation, and 3.0% (2 cases, and 47% at worst) in the barrier. Each such percentage is the sum of the differences' sizes over the sum of the values'. A later case can differ by more than the sample's worst.", "Band edges and gaps weren't checked against measurements. These methods' gaps, HSE06's included, are usually under a free layer's quasiparticle gap.", "That coupling would move an edge on those atoms by tenths of an eV, and usually narrow the gap."], "verdict": {"r²SCAN+rVV10": "It has no polar well of 0.1 meV a cell or more.", "r²SCAN": "It has no polar well of 0.1 meV a cell or more.", "PBEsol": "It has no polar well of 0.1 meV a cell or more.", "LDA": "It has no polar well of 0.1 meV a cell or more.", "methods_agree_on_whether_it_has_a_stable_polar_form": "yes"}, "form_relaxed_from_a_polar_start": {"r²SCAN+rVV10": {"lattice_A": [4.364, 4.364], "thickness_A": 2.82, "polar_shift_A": -0.001}, "r²SCAN": {"lattice_A": [4.384, 4.384], "thickness_A": 2.82, "polar_shift_A": -0.003}, "PBEsol": {"lattice_A": [4.326, 4.326], "thickness_A": 2.85, "polar_shift_A": 0.0}, "LDA": {"lattice_A": [4.284, 4.284], "thickness_A": 2.8, "polar_shift_A": 0.0}, "r²SCAN+rVV10_bonds_A": ["Pb: 1 Se at 2.79, 4 Se at 3.09"], "gap_eV": {"r²SCAN+rVV10": 1.656, "r²SCAN": 1.695, "PBEsol": 1.145, "LDA": 1.056, "HSE06": 1.859}, "valence_and_conduction_edges_against_the_vacuum_above_eV": {"r²SCAN+rVV10": [-4.603, -2.947], "r²SCAN": [-4.63, -2.935], "PBEsol": [-4.415, -3.27], "LDA": [-4.526, -3.469], "HSE06": [-4.735, -2.876]}, "their_places": {"r²SCAN+rVV10": ["0.83 of the way from Γ to X", "0.89 of the way from Γ to Y"], "HSE06": ["0.83 of the way from Γ to X", "0.89 of the way from Γ to Y"]}}, "other_forms'_energies_on_that_lattice_meV_per_cell": {"with no polar shift": {"r²SCAN+rVV10": 0.0, "r²SCAN": 0.0, "PBEsol": 0.0, "LDA": 0.0}, "with the cell's two metals shifted opposite ways": {"r²SCAN+rVV10": "relaxes to no shift", "r²SCAN": "relaxes to no shift", "PBEsol": "relaxes to no shift", "LDA": "relaxes to no shift"}, "relaxed from a start with the two planes slid opposite ways, and the metals close together between the chalcogens": {"r²SCAN+rVV10": "relaxes to no shift", "r²SCAN": "relaxes to no shift", "PBEsol": "relaxes to no shift", "LDA": "relaxes to no shift"}}, "other_forms'_energies_on_their_own_lattices_meV_per_cell": {"with no polar shift": {"r²SCAN+rVV10": 0.0, "r²SCAN": 0.0, "PBEsol": 0.0, "LDA": 0.0}, "with the shift along the diagonal": {"r²SCAN+rVV10": "relaxes to no shift", "r²SCAN": "relaxes to no shift", "PBEsol": "relaxes to no shift", "LDA": "relaxes to no shift"}}, "other_forms_in_larger_cells": {"search": "The learned potential PET-MAD relaxed 96 shaken starts in cells of 1×1, 2×1, 1×2, 3×1 and 2×2, on the polar form's lattice. It found no other form lower than 10 meV an atom above the polar one."}, "r²SCAN+rVV10_structure_relaxed_from_a_polar_start": {"cell_A": [[4.3642, 0.0, 0.0], [0.0, 4.364, 0.0], [0.0, 0.0, 17.0]], "fractional_positions": {"Pb": "0.0436 0.0000 0.5830; 0.5436 0.5000 0.4170", "Se": "0.5439 0.5000 0.5812; 0.0439 0.0000 0.4188"}}, "run_times": ["r²SCAN+rVV10 relaxation in VASP, 2 runs (4 atoms): 518 to 526 s each on 16 vCPUs (AMD EPYC).", "r²SCAN+rVV10 relaxation in VASP, 6 runs (4 atoms): 96 to 1,307 s each on 8 vCPUs (AMD EPYC).", "r²SCAN+rVV10 single point and bands in VASP (4 atoms): 121 s on 16 vCPUs (Intel Xeon).", "r²SCAN relaxation in VASP, 6 runs (4 atoms): 70 to 1,393 s each on 8 vCPUs (AMD EPYC, Intel Xeon).", "r²SCAN single point and bands in VASP (4 atoms): 125 s on 16 vCPUs (AMD EPYC).", "r²SCAN relaxation in VASP (4 atoms): 524 s on 16 vCPUs (AMD EPYC).", "PBEsol relaxation in VASP, 7 runs (4 atoms): 31 to 420 s each on 8 vCPUs (AMD EPYC, Intel Xeon).", "PBEsol single point and bands in VASP (4 atoms): 55 s on 16 vCPUs (AMD EPYC).", "PBEsol single point and bands with spin–orbit coupling in VASP (4 atoms): 171 s on 32 vCPUs (AMD EPYC).", "LDA relaxation in VASP, 7 runs (4 atoms): 37 to 401 s each on 8 vCPUs (AMD EPYC, Intel Xeon).", "LDA single point and bands in VASP (4 atoms): 69 s on 16 vCPUs (AMD EPYC).", "HSE06 single point in VASP (4 atoms): 752 s on 32 vCPUs (AMD EPYC).", "r²SCAN+rVV10 single points with spin in VASP (4 atoms): 510 s on 8 vCPUs (AMD EPYC).", "a search for other forms with the learned potential PET-MAD (16 atoms): 55 s on 16 vCPUs (AMD EPYC)."]}